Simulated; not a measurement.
{"property": "migration barrier, by several methods", "host": "SrTiO3", "host_structure": "tetragonal", "defect": "interstitial Cr", "charge": 2, "unpaired_electrons": 4, "definition": "The highest point of the lowest path that was found on which the guest can travel without end in at least one direction, counted from the defect's lowest form (a form is a relaxed local minimum), at a fixed charge and spin. As for diffusion in equilibrium, the path needn't pass through that form, though a guest that starts there has to get out of it first. The guest may take a host atom's site while that atom stays beside it (within 3.3 Å for the lowest form, unless the path has a lower one, and about 4.7 Å on the way, or 0.3 Å more in the larger cell). It leaves out the energy to form the defect, and any trapping at others. That path is r²SCAN's, for travel in all three dimensions, to within about 0.05 eV. A rough first look in r²SCAN tried the charges +3, +2, +1 and 0, and set aside +1 and 0, for which it had no lowest form that held its carriers. This one was taken as the lowest of the rest over part of the gap. It needn't be the stable one at a given Fermi level.", "in_every_method": "The structures are r²SCAN's, in fixed supercells on the host's r²SCAN lattice, and the other methods' values are at those. A method shares the doubts of those that it builds on. There is no zero-point, thermal or spin–orbit term, and the two functionals have no added dispersion term. The number of unpaired electrons is held. A charged cell has a uniform background, and no correction, which would nearly cancel in a barrier.", "check_against_measurements": "The only measured barriers of interstitials in oxides were of H, Li and He in TiO₂, SnO₂ and In₂O₃. The methods agreed far better with each other than with those. The search can miss a lower form or path, which no later method would mend, and a measured barrier can include trapping or be along a harder direction.", "methods": [{"method": "r²SCAN", "program": "dft", "how": "Plane-wave PAW DFT, on the host's r²SCAN lattice, with the supercell fixed and all atoms free. Forms were relaxed from many starts and joined by climbing-image elastic bands, in r²SCAN at 420 eV, in 80 sites with one mean-value k-point. The search then went on from its low forms and hops in 270 sites with one mean-value k-point. In all it took 133 relaxations and 102 bands in r²SCAN. r²SCAN's barrier is from single points on the deciding structures, at 520 eV with 2×2×2 k-points. Those runs were made earlier, and aren't among the times below.", "known_error": "It missed 5 measured barriers in oxides by 0.42 eV on average (at worst 1.16 too low).", "doubts": ["Some of these results are doubtful; see the notes after them."], "barrier_eV": 1.55, "notes_on_the_results": {"doubts": ["The search reached its limit of time before it had tried every likely hop, so a lower path is likelier than usual.", "The lowest form's or the saddle's largest moves, in the smaller cell and then in HSE06, add up to over 0.8 Å, so HSE06's value is less sure. That was in the earlier runs, in which HSE06 also relaxed the structures."]}}, {"method": "HSE06", "program": "dft", "how": "r²SCAN's value, plus the change from r²SCAN to HSE06 in self-consistent single points, in 80 sites at 520 eV with one mean-value k-point.", "known_error": "It missed 5 measured barriers in oxides by 0.44 eV on average (at worst 1.17 too low).", "doubts": ["Some of these results are doubtful; see the notes after them."], "barrier_eV": 1.87, "notes_on_the_results": {"doubts": ["In earlier runs, with structures that HSE06 relaxed itself, its barrier was 2.00 eV, so r²SCAN's may not suit this or the later methods."]}}, {"method": "RPA+ on r²SCAN's orbitals", "program": "dft", "how": "r²SCAN's value, plus the change from r²SCAN to exact exchange with random-phase correlation and a local short-range correction, evaluated once on r²SCAN's orbitals. That is for the whole cell of 80 sites at 500 eV, without the cores' correlation, at one k-point.", "known_error": "It missed 5 measured barriers in oxides by 0.47 eV on average (at worst 1.16 too low). Another k-point moved its change by up to 0.24 eV in a test with a small gap, and by 0.03 or less in four others.", "why_null": "At none of the three k-points that were tried did every structure converge with a gap of over 0.15 eV.", "barrier_eV": null}, {"method": "RPA+ on HSE06's orbitals", "program": "dft", "how": "HSE06's value, plus the change from HSE06 to exact exchange with random-phase correlation and a local short-range correction, evaluated once on HSE06's orbitals. That is for the whole cell of 80 sites at 500 eV, without the cores' correlation, at the one k-point (½, ½, 0).", "known_error": "It missed 5 measured barriers in oxides by 0.47 eV on average (at worst 1.16 too low). Other k-points moved its change by up to 0.05 eV in five hops in Si and Ge.", "barrier_eV": 1.88, "each_run_with_its_scf": ["32.3 minutes on 32 vCPUs, with 36 GiB", "31.6 minutes on 32 vCPUs, with 36 GiB"]}, {"method": "CCSD(T) embedded in RPA+", "program": "dft", "how": "The value in RPA+ on HSE06's orbitals, plus the change when coupled cluster with singles, doubles and perturbative triples replaces it for a region around the defect, in the same cell and at the same k-point. It keeps about 8 to 11 virtual natural orbitals for each occupied one, with an MP2 correction for more. The rest of the crystal stays in RPA+.", "known_error": "It missed 5 measured barriers in oxides by 0.46 eV on average (at worst 1.13 too low). A larger region or more virtual orbitals moved it by up to 0.03 eV in five simple closed-shell hops.", "why_null": "It wasn't run, since a region of whole shells, with all the nearest neighbours of the atoms that change, would have over about 33 occupied orbitals, the limit that was set for these machines' memory.", "barrier_eV": null}], "structures": {"about": "r²SCAN's places in the smaller cell, in Å, of the atoms near the change, at the minimum and then at the saddle, where like atoms are paired by nearness. The saddle needn't lie beside the minimum, so the arrows needn't show a single hop, and an atom's periodic image may be nearer to the guest than the place that is shown.", "unit_cell_ang": [[5.518, 0.0, 0.0], [0.0, 5.518, 0.0], [0.0, 0.0, 7.827]], "supercell_ang": [[-11.036, 0.0, 0.0], [0.0, 11.036, 0.0], [5.518, -5.518, -7.827]], "atoms": ["Cr 0.00 0.00 0.00 → 0.95 -0.91 -1.15", "Sr -0.03 0.04 -2.54 → -0.59 0.60 -2.17", "O 1.37 -1.36 -0.01 → 1.68 -1.66 0.37", "O 1.36 1.37 -0.14 → 1.21 0.92 -0.26", "O -1.38 -1.36 0.04 → -0.91 -1.18 -0.26", "O -1.36 1.37 -0.11 → -1.54 1.56 -0.09", "O -0.04 -2.65 -2.01 → 0.44 -2.62 -1.95", "O 2.78 -0.05 -2.01 → 2.67 -0.40 -1.94", "O -1.40 1.42 -4.00 → -1.50 1.52 -4.01", "O -2.72 -0.06 -2.02 → -2.92 0.06 -1.99", "O -0.03 2.85 -2.02 → -0.04 2.94 -1.99", "O 1.40 1.42 -3.94 → 1.34 1.37 -3.81", "O -1.39 -1.36 -4.08 → -1.35 -1.32 -3.82", "O 1.38 -1.35 -4.03 → 1.39 -1.37 -4.20", "Sr -0.02 0.06 2.56 → 0.02 -0.01 1.97", "Ti 2.82 0.04 0.07 → 2.94 0.06 0.18", "Ti -0.02 -2.82 0.07 → -0.04 -2.90 0.17", "Ti -2.86 0.04 0.06 → -2.83 0.07 0.03", "Ti -0.02 2.87 0.07 → -0.06 2.85 0.03", "Sr 2.72 -2.70 -1.93 → 2.94 -2.93 -2.00", "Ti -2.83 0.04 -3.89 → -2.90 0.05 -3.97", "Ti -0.04 2.85 -3.89 → -0.03 2.92 -3.96", "Ti -0.04 -2.74 -3.89 → -0.01 -2.66 -3.85", "Ti 2.76 0.04 -3.89 → 2.65 0.00 -3.86", "Sr -2.77 2.78 -1.93 → -2.86 2.87 -1.96", "O 0.02 2.64 1.94 → 0.05 2.61 1.92"]}, "run_times": ["r²SCAN single point, in the DFT code, 2 runs (81 atoms): 17 to 20 s each on 16 vCPUs (AMD EPYC).", "HSE06 single point, in the DFT code, 2 runs (81 atoms): 80 to 110 s each on 16 vCPUs (AMD EPYC).", "RPA+ single point on r²SCAN's orbitals, in the DFT code, 6 runs (81 atoms): 1,406 to 1,841 s each on 32 vCPUs (AMD EPYC).", "RPA+ single point on HSE06's orbitals, in the DFT code, 2 runs (81 atoms): 1,901 to 1,939 s each on 32 vCPUs (AMD EPYC)."]}